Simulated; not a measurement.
{"material": "Tl(0001) on Al-ended Ti₂AlN(0001) (211 MAX structure)", "family": "metal films on conducting carbides and nitrides", "design": {"metal": "Tl(0001)", "substrate": "Ti2AlN(0001):Al"}, "interface": "Tl(0001) on Al-ended Ti₂AlN(0001) (211 MAX structure)", "metal_structure": "hcp", "model": "A clean film on a clean face, at 0 K. It is strained to a common cell with at least six of its atoms to a layer, and never to a smaller one or a multiple of that, even where the two lattices match, so it usually meets the face at many different sites. The work of adhesion is the work to part them, or twice the metal's surface energy if that is less. The contact angle follows from it by the Young–Dupré equation.", "method": "r²SCAN+rVV10 with PAW at 450 eV, in the DFT code. The learned potential PET-MAD searched for the face's reconstruction and the film's placing, and DFT relaxed the lowest that it found, with the ceramic's lower half held and the film's outer layers rigid. There is no dipole correction. Each material's crystal and surface energy, and an insulator's band edges, were calculated once beforehand, and aren't among this design's timed runs.", "check_against_measurements": {"summary": "The work of adhesion was compared with published wetting, mostly read at second hand (Samsonov 1980, Xiao 1996, Nicholas 1998, Frage 2002, and others). Nearly all is of liquid drops, whose works were divided by 0.78, the median ratio of the liquids' measured tensions to the calculated surface energies. Only six pairs on these crystals were scored, too few for a verdict. Changes between Ag, Cu, Co and Ni on TiN were 0.89 J/m² off, against 1.68 for predicting none. The one change of substrate was 2.7 J/m² off, against a single doubtful angle for Co on ZrN, so the least change is supported only for a change of metal. On TiN and TiC, Ag, Cu, Co and Sn came out 0.5 to 1.2 J/m² too high. Pairs that reacted in the laboratory or were disputed were left out, though some are allowed here, such as Co on TiC. The angle was not scored, and the height is unchecked. Those six are all on the rock salt structure. Two that were found later, Cu on Mo₂C and Ag on Ti₂SnC, were missed by 0.1 and 0.2 J/m². The second was calculated to wet fully, so its value is just twice silver's surface energy. The other structures are unchecked, as are films of Sb, Bi and compounds.", "properties": {"work of adhesion": {"bar": "missed, with an error in a change of 1.30 J/m² where at most 0.45 was allowed, on 4 independent changes where 8 were needed", "least_change_taken_as_resolved": "1.5 J/m²"}}}, "warnings": ["This face's ending names its highest atoms, or an ionic crystal's highest cation, which needn't make up its whole outer plane."], "work_of_adhesion_J_per_m2": 0.94, "work_to_part_J_per_m2": 1.27, "work_to_part_before_sides_relax_J_per_m2": 1.35, "work_to_part_by_PET_MAD_J_per_m2": 0.91, "given_back_as_sides_relax_J_per_m2": {"film": 0.07, "ceramic": 0.01}, "contact_angle_degrees": 0, "metal_surface_energy_J_per_m2": 0.47, "ceramic_surface_energy_mean_of_both_faces_J_per_m2": 2.55, "first_layer_above_highest_ceramic_atom_angstrom": 2.59, "first_layer_to_nearest_ceramic_atom": {"Tl–Al": {"least_angstrom": 2.84, "mean_angstrom": 2.93, "film_atoms": 9, "film_atoms_near_the_least": 9, "near_means_within_angstrom": 0.35}, "Tl–Ti": {"least_angstrom": 4.77, "mean_angstrom": 4.94, "film_atoms": 9, "film_atoms_near_the_least": 9, "near_means_within_angstrom": 0.35}, "Tl–N": {"least_angstrom": 6.04, "mean_angstrom": 6.11, "film_atoms": 9, "film_atoms_near_the_least": 9, "near_means_within_angstrom": 0.35}}, "in_the_top_angstrom_of_a_cell_of_the_bare_face": "1 Al", "area_angstrom2": 99.4, "film_principal_strains": [0.0234, 0.0234], "angle_as_laid_between_film_shortest_in_plane_bond_and_face_shortest_repeat_degrees": 13.9, "k_mesh": [3, 3, 1], "crystals": ["Ti₂AlN is indexed in P63/mmc, with a = 2.971 Å, c = 13.601 Å, as DFT relaxed it. It started from the Materials Project's entry mp-4978, which PET-MAD relaxed first."], "structure_relaxed_by_PET_MAD": {"cell_angstrom": [[-2.971, 10.292, 0.0], [-7.427, -7.719, 0.0], [0.0, 0.0, 33.29]], "elements": ["Al", "Al", "Al", "Al", "Al", "Al", "Al", "Al", "Al", "Al", "Al", "Al", "Al", "Ti", "Ti", "Ti", "Ti", "Ti", "Ti", "Ti", "Ti", "Ti", "Ti", "Ti", "Ti", "Ti", "N", "N", "N", "N", "N", "N", "N", "N", "N", "N", "N", "N", "N", "Ti", "Ti", "Ti", "Ti", "Ti", "Ti", "Ti", "Ti", "Ti", "Ti", "Ti", "Ti", "Ti", "Al", "Al", "Al", "Al", "Al", "Al", "Al", "Al", "Al", "Al", "Al", "Al", "Al", "Ti", "Ti", "Ti", "Ti", "Ti", "Ti", "Ti", "Ti", "Ti", "Ti", "Ti", "Ti", "Ti", "N", "N", "N", "N", "N", "N", "N", "N", "N", "N", "N", "N", "N", "Ti", "Ti", "Ti", "Ti", "Ti", "Ti", "Ti", "Ti", "Ti", "Ti", "Ti", "Ti", "Ti", "Tl", "Tl", "Tl", "Tl", "Tl", "Tl", "Tl", "Tl", "Tl", "Tl", "Tl", "Tl", "Tl", "Tl", "Tl", "Tl", "Tl", "Tl", "Tl", "Tl", "Tl", "Tl", "Tl", "Tl", "Tl", "Tl", "Tl", "Tl", "Tl", "Tl", "Tl", "Tl", "Tl", "Tl", "Tl", "Tl"], "positions_angstrom": [[-8.938, -1.735, 16.81], [-7.429, 0.898, 16.82], [-5.944, 3.475, 16.809], [-4.455, 6.008, 16.812], [-7.477, -4.318, 16.783], [-5.968, -1.734, 16.824], [-4.419, 0.85, 16.825], [-2.974, 3.41, 16.8], [-8.906, 3.481, 16.778], [-4.478, -4.276, 16.796], [-2.935, -1.735, 16.81], [-1.436, 0.822, 16.783], [-2.938, 8.581, 16.798], [-7.431, -0.855, 14.624], [-5.94, 1.719, 14.624], [-4.457, 4.291, 14.622], [-2.972, 6.861, 14.622], [-5.946, -3.43, 14.616], [-4.457, -0.859, 14.624], [-2.969, 1.714, 14.617], [-1.489, 4.289, 14.615], [-7.427, 4.292, 14.613], [-5.942, 6.861, 14.622], [-1.484, -0.86, 14.614], [-7.428, -6.003, 14.606], [-8.912, 1.719, 14.615], [-8.914, 0.0, 13.437], [-7.425, 2.574, 13.435], [-5.941, 5.147, 13.432], [-4.457, 7.717, 13.432], [-7.43, -2.57, 13.436], [-5.943, 0.001, 13.445], [-4.457, 2.574, 13.438], [-2.974, 5.147, 13.432], [-5.943, -5.144, 13.428], [-4.458, -2.572, 13.438], [-2.973, -0.002, 13.437], [-1.488, 2.573, 13.428], [-7.428, -7.72, 13.428], [-8.914, -1.716, 12.267], [-7.426, 0.855, 12.27], [-5.942, 3.428, 12.267], [-4.458, 6.002, 12.267], [-7.429, -4.288, 12.264], [-5.944, -1.715, 12.27], [-4.459, 0.855, 12.271], [-2.974, 3.428, 12.266], [-8.912, 3.428, 12.264], [-4.457, -4.288, 12.266], [-2.974, -1.718, 12.268], [-1.489, 0.854, 12.264], [-2.971, 8.573, 12.266], [-7.427, -0.858, 10.035], [-5.942, 1.715, 10.035], [-4.456, 4.288, 10.035], [-2.971, 6.861, 10.035], [-5.942, -3.431, 10.035], [-4.456, -0.858, 10.035], [-2.971, 1.715, 10.035], [-1.485, 4.288, 10.035], [-7.427, 4.288, 10.035], [-5.942, 6.861, 10.035], [-1.485, -0.858, 10.035], [-7.427, -6.004, 10.035], [-8.913, 1.715, 10.035], [-8.915, -1.714, 7.791], [-7.429, 0.859, 7.791], [-5.944, 3.432, 7.791], [-4.458, 6.005, 7.791], [-7.429, -4.287, 7.791], [-5.944, -1.714, 7.791], [-4.458, 0.859, 7.791], [-2.973, 3.432, 7.791], [-8.915, 3.432, 7.791], [-4.458, -4.287, 7.791], [-2.973, -1.714, 7.791], [-1.487, 0.859, 7.791], [-2.973, 8.578, 7.791], [-8.915, 0.002, 6.629], [-7.43, 2.575, 6.629], [-5.944, 5.148, 6.629], [-4.459, 7.721, 6.629], [-7.43, -2.571, 6.629], [-5.944, 0.002, 6.629], [-4.459, 2.575, 6.629], [-2.973, 5.148, 6.629], [-5.944, -5.144, 6.629], [-4.459, -2.571, 6.629], [-2.973, 0.002, 6.629], [-1.488, 2.575, 6.629], [-0.002, 0.002, 6.629], [-7.429, -0.856, 5.5], [-5.944, 1.717, 5.5], [-4.458, 4.29, 5.5], [-2.973, 6.863, 5.5], [-5.944, -3.429, 5.5], [-4.458, -0.856, 5.5], [-2.973, 1.717, 5.5], [-1.487, 4.29, 5.5], [-7.429, 4.29, 5.5], [-5.944, 6.863, 5.5], [-1.487, -0.856, 5.5], [-7.429, -6.002, 5.5], [-8.915, 1.717, 5.5], [-11.583, 0.365, 19.424], [-6.297, 5.339, 19.419], [-13.279, 7.388, 19.41], [-9.06, 2.629, 19.493], [-8.562, 12.306, 19.392], [-12.546, 4.1, 19.459], [-10.792, 9.668, 19.393], [-7.376, 9.096, 19.389], [-9.524, 6.397, 19.455], [-12.819, 1.866, 22.249], [-7.821, 6.987, 22.263], [-11.86, -1.63, 22.239], [-10.38, 4.371, 22.257], [-6.985, 3.511, 22.249], [-13.931, 5.266, 22.255], [-9.386, 0.846, 22.268], [-8.901, 10.362, 22.262], [-11.335, 7.726, 22.242], [-11.365, 0.358, 25.031], [-6.414, 5.503, 25.031], [-13.346, 7.219, 25.031], [-8.889, 2.93, 25.031], [-8.394, 12.364, 25.031], [-12.355, 3.788, 25.031], [-10.87, 9.792, 25.031], [-7.404, 8.934, 25.031], [-9.88, 6.361, 25.031], [-12.85, 1.787, 27.79], [-7.899, 6.933, 27.79], [-11.86, -1.644, 27.79], [-10.375, 4.36, 27.79], [-6.909, 3.502, 27.79], [-13.841, 5.218, 27.79], [-9.384, 0.929, 27.79], [-8.889, 10.363, 27.79], [-11.365, 7.79, 27.79]]}, "structure_relaxed_by_DFT": {"cell_angstrom": [[-2.971, 10.292, 0.0], [-7.427, -7.719, 0.0], [0.0, 0.0, 33.29]], "elements": ["Al", "Al", "Al", "Al", "Al", "Al", "Al", "Al", "Al", "Al", "Al", "Al", "Al", "Ti", "Ti", "Ti", "Ti", "Ti", "Ti", "Ti", "Ti", "Ti", "Ti", "Ti", "Ti", "Ti", "N", "N", "N", "N", "N", "N", "N", "N", "N", "N", "N", "N", "N", "Ti", "Ti", "Ti", "Ti", "Ti", "Ti", "Ti", "Ti", "Ti", "Ti", "Ti", "Ti", "Ti", "Al", "Al", "Al", "Al", "Al", "Al", "Al", "Al", "Al", "Al", "Al", "Al", "Al", "Ti", "Ti", "Ti", "Ti", "Ti", "Ti", "Ti", "Ti", "Ti", "Ti", "Ti", "Ti", "Ti", "N", "N", "N", "N", "N", "N", "N", "N", "N", "N", "N", "N", "N", "Ti", "Ti", "Ti", "Ti", "Ti", "Ti", "Ti", "Ti", "Ti", "Ti", "Ti", "Ti", "Ti", "Tl", "Tl", "Tl", "Tl", "Tl", "Tl", "Tl", "Tl", "Tl", "Tl", "Tl", "Tl", "Tl", "Tl", "Tl", "Tl", "Tl", "Tl", "Tl", "Tl", "Tl", "Tl", "Tl", "Tl", "Tl", "Tl", "Tl", "Tl", "Tl", "Tl", "Tl", "Tl", "Tl", "Tl", "Tl", "Tl"], "positions_angstrom": [[-8.958, -1.73, 16.824], [-7.441, 0.901, 16.853], [-5.936, 3.484, 16.821], [-4.456, 6.007, 16.842], [-7.473, -4.302, 16.804], [-5.969, -1.743, 16.86], [-4.416, 0.862, 16.857], [-2.969, 3.423, 16.821], [-8.903, 3.473, 16.801], [-4.468, -4.282, 16.819], [-2.93, -1.745, 16.825], [-1.452, 0.828, 16.804], [-2.956, 8.587, 16.817], [-7.428, -0.857, 14.618], [-5.943, 1.717, 14.618], [-4.454, 4.291, 14.605], [-2.974, 6.865, 14.605], [-5.942, -3.43, 14.608], [-4.456, -0.855, 14.62], [-2.97, 1.718, 14.608], [-1.487, 4.29, 14.605], [-7.427, 4.29, 14.605], [-5.942, 6.86, 14.606], [-1.486, -0.856, 14.605], [-7.428, -6.002, 14.605], [-8.914, 1.718, 14.607], [-8.912, 0.001, 13.44], [-7.426, 2.573, 13.439], [-5.942, 5.146, 13.433], [-4.458, 7.72, 13.433], [-7.427, -2.57, 13.44], [-5.942, 0.002, 13.449], [-4.458, 2.574, 13.441], [-2.971, 5.148, 13.433], [-5.942, -5.144, 13.434], [-4.457, -2.57, 13.442], [-2.973, 0.001, 13.44], [-1.486, 2.574, 13.433], [-7.427, -7.717, 13.433], [-8.911, -1.712, 12.271], [-7.425, 0.857, 12.274], [-5.942, 3.43, 12.271], [-4.457, 6.005, 12.267], [-7.428, -4.285, 12.269], [-5.942, -1.711, 12.274], [-4.459, 0.858, 12.274], [-2.973, 3.432, 12.269], [-8.912, 3.431, 12.269], [-4.456, -4.285, 12.269], [-2.974, -1.713, 12.271], [-1.488, 0.858, 12.269], [-2.97, 8.576, 12.268], [-7.427, -0.858, 10.035], [-5.942, 1.715, 10.035], [-4.456, 4.288, 10.035], [-2.971, 6.861, 10.035], [-5.942, -3.431, 10.035], [-4.456, -0.858, 10.035], [-2.971, 1.715, 10.035], [-1.485, 4.288, 10.035], [-7.427, 4.288, 10.035], [-5.942, 6.861, 10.035], [-1.485, -0.858, 10.035], [-7.427, -6.004, 10.035], [-8.913, 1.715, 10.035], [-8.915, -1.714, 7.791], [-7.429, 0.859, 7.791], [-5.944, 3.432, 7.791], [-4.458, 6.005, 7.791], [-7.429, -4.287, 7.791], [-5.944, -1.714, 7.791], [-4.458, 0.859, 7.791], [-2.973, 3.432, 7.791], [-8.915, 3.432, 7.791], [-4.458, -4.287, 7.791], [-2.973, -1.714, 7.791], [-1.487, 0.859, 7.791], [-2.973, 8.578, 7.791], [-8.915, 0.002, 6.629], [-7.43, 2.575, 6.629], [-5.944, 5.148, 6.629], [-4.459, 7.721, 6.629], [-7.43, -2.571, 6.629], [-5.944, 0.002, 6.629], [-4.459, 2.575, 6.629], [-2.973, 5.148, 6.629], [-5.944, -5.144, 6.629], [-4.459, -2.571, 6.629], [-2.973, 0.002, 6.629], [-1.488, 2.575, 6.629], [-0.002, 0.002, 6.629], [-7.429, -0.856, 5.5], [-5.944, 1.717, 5.5], [-4.458, 4.29, 5.5], [-2.973, 6.863, 5.5], [-5.944, -3.429, 5.5], [-4.458, -0.856, 5.5], [-2.973, 1.717, 5.5], [-1.487, 4.29, 5.5], [-7.429, 4.29, 5.5], [-5.944, 6.863, 5.5], [-1.487, -0.856, 5.5], [-7.429, -6.002, 5.5], [-8.915, 1.717, 5.5], [-11.534, 0.33, 19.47], [-6.319, 5.374, 19.469], [-13.312, 7.34, 19.463], [-9.091, 2.607, 19.504], [-8.611, 12.299, 19.387], [-12.54, 4.107, 19.48], [-10.769, 9.607, 19.384], [-7.344, 9.115, 19.377], [-9.502, 6.36, 19.472], [-12.844, 1.851, 22.189], [-7.826, 6.958, 22.229], [-11.868, -1.643, 22.219], [-10.372, 4.375, 22.214], [-6.96, 3.478, 22.194], [-13.897, 5.271, 22.23], [-9.414, 0.856, 22.235], [-8.896, 10.361, 22.194], [-11.329, 7.76, 22.188], [-11.366, 0.359, 24.92], [-6.415, 5.505, 24.92], [-13.347, 7.22, 24.92], [-8.89, 2.932, 24.92], [-8.395, 12.366, 24.92], [-12.357, 3.79, 24.92], [-10.871, 9.793, 24.92], [-7.405, 8.936, 24.92], [-9.881, 6.363, 24.92], [-12.852, 1.789, 27.678], [-7.9, 6.935, 27.678], [-11.861, -1.642, 27.678], [-10.376, 4.362, 27.678], [-6.91, 3.504, 27.678], [-13.842, 5.219, 27.678], [-9.386, 0.931, 27.678], [-8.89, 10.365, 27.678], [-11.366, 7.792, 27.678]]}, "work_of_adhesion_is_capped": "The calculated work to part is larger than the metal's own work of cohesion, so the work of adhesion is the latter. The work to part is the interface's, and a margin of under about 0.1 J/m² doesn't settle which would break first.", "run_times": ["search of a film's placings with PET-MAD (140 atoms): 69 s on 16 vCPUs (AMD EPYC).", "r²SCAN+rVV10 relaxation of a slab, 5 runs (36 to 140 atoms): 59 to 648 s each on 16 vCPUs (AMD EPYC, Intel Xeon)."]}